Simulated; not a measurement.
{"formula": "LiH6I", "space_group": "Immm", "property": "spin–orbit splittings at the band edges", "method": {"name": "r²SCAN with spin–orbit coupling", "program": "dft", "known_error": "In our tests on 11 semiconductors with no atom heavier than tellurium, r²SCAN's split-off energies were typically 5% under the measured ones (in Carrier and Wei, arXiv:cond-mat/0403409), while its gaps are usually too narrow, and its spin splittings have had only one test against measurement (Sakano et al., arXiv:1205.3005)."}, "notes": ["The bands, and so the gap, were made self-consistent with spin–orbit coupling, with no atom moved.", "The crystal has an inversion, which with time reversal keeps every level twofold, so no band's spins are split.", "Coordinates of k are in the reciprocal axes of the conventional cell.", "The remaining notes are on the crystal's structure and ground state.", "The gap in r²SCAN+rVV10 is typically 20 to 30% too narrow, by our tests.", "With spin–orbit coupling a gap in r²SCAN+rVV10 is usually too narrow, so it needn't be nearer the real one than the gap without."], "values": {"r²SCAN_gap_without_the_coupling_eV": 5.33, "r²SCAN_gap_with_the_coupling_eV": 5.15, "valence_top_at": "zone-boundary point k = (0, 0, 1)", "conduction_bottom_at": "near k = (0.15, 0.63, 0)", "valence_spin_splitting_meV": 0, "valence_spin_splitting_coefficient_α_eV_Å": 0, "conduction_spin_splitting_meV": 0, "conduction_spin_splitting_coefficient_α_eV_Å": 0}, "structure": {"cell": {"a": 4.804, "b": 5.363, "c": 9.943}, "sites": [["Li", "2a", 0, 0, 0], ["H", "4h", 0, 0.4296, 0.5], ["H", "8l", 0, 0.07, 0.2127], ["I", "2d", 0.5, 0, 0.5]], "relaxed_in": "r²SCAN+rVV10", "starting_structure": "a calculated one from the Alexandria database"}, "ground_state": {"method": "r²SCAN+rVV10", "program": "dft", "energy_above_hull_meV_per_atom": 70, "magnetic_order": "none"}, "notes_on_the_results": {"notes": ["Without the coupling, neither edge is a threefold level that lies clear of the other bands, so no split-off energy is given."]}, "run_times": {"this_property": ["r²SCAN single point, 2 runs (8 atoms): 5 s (75 k-points) and 7 s (320 k-points) on 4 vCPUs (Intel Xeon).", "r²SCAN single point with band energies, 3 runs (8 atoms, 75 k-points): from 5 s (bands at 38 k-points) to 10 s (bands at 96 k-points) on 4 vCPUs (Intel Xeon), summing to 20 s.", "r²SCAN+SOC single point with band energies (8 atoms, 75 k-points, with a search for the band edges over many further k-points): 14 s on 16 vCPUs (Intel Xeon).", "Together these used 5.9 vCPU-minutes."]}}